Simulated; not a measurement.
{"formula": "Nd3Ni13B2", "space_group": "P6/mmm", "property": "the elastic constants, and the bulk, shear and Young's moduli, in a hybrid", "method": {"name": "small strains in a hybrid, starting from the crystal as relaxed in r²SCAN0", "program": "dft", "run_in": "r²SCAN0", "in_general": "The crystal is strained slightly along each independent direction, in the hybrid that relaxed it and its own magnetic order. Each cell's atoms are relaxed on a coarse k-mesh, and r²SCAN's change of stress on a fine one corrects for that, except in a magnetic or correlated insulator, or where a strain nearly closes r²SCAN's gap. The moduli are Hill's means at 0 K. The DFT code relaxes the crystal and each strained cell's atoms, and gives the stresses. Our own scripts combine them and fit the constants.", "caveats": ["Those differ slightly, which adds to the error of any difference between the runs, and can by itself fail a check.", "Our PAW files hold the 4f electrons of Nd in the core, as those of a trivalent ion, so its 4f moments and levels are left out unless a method treats that shell by name."]}, "caution": "Some of these results are doubtful; see the notes after them.", "structure": {"cell": {"a": 5.106, "c": 10.717}, "sites": [["Nd", "1a", 0, 0, 0], ["Nd", "2e", 0, 0, 0.321], ["Ni", "3g", 0.5, 0, 0.5], ["Ni", "4h", "1/3", "2/3", 0.3206], ["Ni", "6i", 0.5, 0, 0.1285], ["B", "2c", "1/3", "2/3", 0]], "relaxed_in": "r²SCAN0", "starting_structure": "a measured one from the Crystallography Open Database"}, "values": {"bulk_modulus_in_GPa": null, "shear_modulus_in_GPa": null, "Young's_modulus_in_GPa": null}, "notes_on_the_results": {"notes": ["There are no reliable elastic constants in r²SCAN0. A strained cell lies 21.8 meV per atom lower than it would if its stress were linear in the strain, so the stresses give no reliable elastic constants. That can happen where a strain lets an open shell's orbitals or spins settle into another state, or where the crystal is near an instability.", "A linear fit to the stresses all the same gives, in GPa, C₁₁ = 153, C₁₂ = 141, C₁₃ = 54.9, C₃₃ = 285, C₄₄ = 43.2 (atoms relaxed under strains of about 2%, x along a and y in the plane of a and b). Hill's mean of those gives a bulk modulus of 121 GPa and a shear modulus of 27.2 GPa. These numbers may be far off, and don't count as results."]}, "run_times": {"this_calculation": ["r²SCAN relaxation in a fixed cell for the elastic constants, 10 runs (36 atoms, 243 k-points, spin-polarised): from 8.2 min (5 steps) to 47 min (6 steps) on 16 vCPUs, summing to 3.8 h.", "r²SCAN0 relaxation in a fixed cell for the elastic constants, 6 runs (36 atoms, 16 k-points, spin-polarised): from 23 min (6 steps) to 3.9 h (8 steps) on 32 vCPUs, summing to 12 h.", "r²SCAN single point for the elastic constants, 6 runs (36 atoms, 16 k-points, spin-polarised): 24 to 28 s each on 4 vCPUs (AMD EPYC), summing to 2.5 min.", "r²SCAN single point for the elastic constants, 4 runs (36 atoms, 16 k-points, spin-polarised): 17 to 23 s each on 16 vCPUs, summing to 78 s.", "r²SCAN single point for the elastic constants, 10 runs (36 atoms, 243 k-points, spin-polarised): 79 s to 10 min each on 16 vCPUs, summing to 40 min.", "Together these used 445 vCPU-hours."]}}